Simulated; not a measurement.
{"formula": "MgRhIn5", "space_group": "P4/mmm", "property": "orbital make-up of the electronic states", "method": {"name": "r²SCAN, with Löwdin's projections of the states", "program": "our DFT code", "known_error": "In our tests on 61 crystals, our DFT code and VASP agreed within 0.05 eV on a centre and 1 point on a share nine times in ten, but another choice of orbitals often changes a share by 10 to 60% of itself, and typically moves a centre by 0.1 eV, or by 0.3 for an early metal's d and 0.7 for a metal's p."}, "notes": ["Our DFT code projects the states on free atoms' orbitals, made orthogonal by Löwdin's method, and our own script averages over energy, so counts and shares are approximate.", "A shell's centre is the mean energy of the middle 80% of its filled states, over all its element's atoms, and its marks are the means around their 10% and 90% points. Its count includes its share of the bonds, so a formally empty shell has one too.", "Energies are from the Fermi level, and states are counted down to −12 eV, or −17 for In 5s and In 5p. A shell may have gaps between its marks, so its centre is a mean and needn't be a level. Weight in a distant band can pull a mark far out, and the centre too.", "Densities of states are of both spins, and are converged to about 5%, except beside narrow peaks and in dips. Those at the Fermi level are averaged over about 0.1 eV, so beside a steep edge they take in its tail.", "The rest of the states lies in shells that aren't named, such as most elements' outer s, or in no orbital, as between the atoms. Most metals' empty p shells aren't projected on, so their neighbours' counts and shares take in part of that weight.", "These states are calculated without spin–orbit coupling, which would split In 5p."], "structure": {"cell": {"a": 4.567, "c": 7.554}, "sites": [["Mg", "1a", 0, 0, 0], ["Rh", "1b", 0, 0, 0.5], ["In", "1c", 0.5, 0.5, 0], ["In", "4i", 0, 0.5, 0.2973]], "relaxed_in": "r²SCAN", "starting_structure": "a calculated one from the Alexandria database"}, "values": {"filled_shells": {"Rh 4d": {"electrons_per_atom": 8.5, "centre_eV": -2.46, "lower_mark_eV": -4.2, "upper_mark_eV": -1.1}, "In 5s": {"electrons_per_atom": 1.2, "centre_eV": -5.63, "lower_mark_eV": -8.8, "upper_mark_eV": -1.4}, "In 5p": {"electrons_per_atom": 2.1, "centre_eV": -3.55, "lower_mark_eV": -7.6, "upper_mark_eV": -0.7}}, "states_at_the_fermi_level_per_eV_per_atom": 0.38, "mean_states_per_eV_per_atom_in_ranges_from_the_fermi_level": {"−1.5 to 0 eV": 0.43, "−0.3 to 0 eV": 0.39, "0 to 0.3 eV": 0.38, "0 to 1.5 eV": 0.44}, "shares_at_the_fermi_level_percent": {"In 5p": 52, "In 5s": 21, "Rh 4d": 17, "the rest": 10}, "states_at_the_fermi_level_per_eV_per_atom_of_its_element": {"Rh 4d": 0.45, "In 5s": 0.11, "In 5p": 0.27}}, "ground_state": {"method": "r²SCAN", "program": "our DFT code", "energy_above_hull_meV_per_atom": 60, "magnetic_order": "none"}, "notes_on_the_results": {"notes": ["Within 1.5 eV of the Fermi level the density of states, per eV and atom and averaged over about 0.1 eV, is highest (0.62) at the lower end of that range. Within 1.5 eV of the Fermi level it is lowest (0.35) at −0.75 eV."]}, "run_times": {"this_property": ["Our DFT code, r²SCAN single point with density of states (7 atoms, 320 k-points, 2,025-point k-mesh for the density of states): 33 s on 4 vCPUs (AMD EPYC)."]}}